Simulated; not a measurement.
{"formula": "Sn5(BF4)F9", "space_group": "P2_1/c", "property": "Mössbauer parameters", "of": {"nucleus": "119Sn"}, "method": {"name": "r²SCAN+rVV10", "program": "dft", "known_error": "In our tests its isomer shifts missed 27 measured ones by 0.12 mm/s on average, and its splittings were typically a quarter off, and too large for tin(II)."}, "notes": ["The parameters are for atoms at rest. Velocities are for the γ ray of 23.87 keV. The splitting has the sign of eQVzz, for the excited level's tabulated quadrupole moment Q of −132 mb (Stone, IAEA, INDC(NDS)-0833, 2021). A site's number counts its element's sites in the structure's order.", "The isomer shift is against CaSnO₃ or SnO₂, from the density at the nucleus by a straight line that is fitted to the measured shifts of 27 sites. How well it ranks similar crystals hasn't been tested.", "Spin–orbit coupling is left out, which can move the gradients at and beside Sn. In our tests it moved some heavy elements' by next to nothing, and Bi's in Bi₂Se₃ by over half.", "The remaining notes are on the crystal's structure and ground state.", "The gap of a halide in r²SCAN+rVV10 is typically 25 to 35% too narrow, by our tests."], "caution": "The crystal's structure or ground state is in some doubt; see the notes after the results.", "values": {"sites": {"Sn1": {"isomer_shift_mm_per_s": 3.8, "quadrupole_splitting_mm_per_s": 1.78, "Vzz_1e21_V_per_m2": -21.4, "asymmetry": 0.11, "Vzz_axis": "at 23° to its shortest bond (to F)"}, "Sn2": {"isomer_shift_mm_per_s": 3.73, "quadrupole_splitting_mm_per_s": 1.59, "Vzz_1e21_V_per_m2": -19.1, "asymmetry": 0.18, "Vzz_axis": "at 31° to its shortest bond (to F)"}, "Sn3": {"isomer_shift_mm_per_s": 3.84, "quadrupole_splitting_mm_per_s": 1.65, "Vzz_1e21_V_per_m2": -19.9, "asymmetry": 0.04, "Vzz_axis": "at 41° to its shortest bond (to F)"}, "Sn4": {"isomer_shift_mm_per_s": 3.64, "quadrupole_splitting_mm_per_s": 1.77, "Vzz_1e21_V_per_m2": -21.3, "asymmetry": 0.17, "Vzz_axis": "at 34° to its shortest bond (to F)"}, "Sn5": {"isomer_shift_mm_per_s": 3.4, "quadrupole_splitting_mm_per_s": 2.24, "Vzz_1e21_V_per_m2": -26.8, "asymmetry": 0.24, "Vzz_axis": "at 47° to its shortest bond (to F)"}}, "mean_isomer_shift_mm_per_s": 3.68}, "structure": {"cell": {"a": 13.453, "b": 7.546, "c": 13.801, "beta": 119.36}, "sites": [["Sn", "4e", 0.0517, 0.109, 0.3423], ["Sn", "4e", 0.1251, 0.5961, 0.5054], ["Sn", "4e", 0.2348, 0.084, 0.6811], ["Sn", "4e", 0.2982, 0.6096, 0.8183], ["Sn", "4e", 0.3791, 0.16, 0.9984], ["B", "4e", 0.4237, 0.6989, 0.1328], ["F", "4e", 0.0132, 0.1396, 0.9541], ["F", "4e", 0.078, 0.0908, 0.6834], ["F", "4e", 0.1179, 0.0162, 0.5026], ["F", "4e", 0.1452, 0.6229, 0.8242], ["F", "4e", 0.1934, 0.0307, 0.1639], ["F", "4e", 0.2017, 0.6952, 0.176], ["F", "4e", 0.2266, 0.1545, 0.0014], ["F", "4e", 0.2713, 0.1677, 0.3666], ["F", "4e", 0.3038, 0.5249, 0.3711], ["F", "4e", 0.3645, 0.6373, 0.6088], ["F", "4e", 0.3555, 0.5749, 0.0509], ["F", "4e", 0.445, 0.6388, 0.2362], ["F", "4e", 0.4741, 0.2244, 0.3688]], "relaxed_in": "r²SCAN+rVV10", "starting_structure": "a calculated one from the Materials Project"}, "ground_state": {"method": "r²SCAN+rVV10", "program": "dft", "energy_above_hull_meV_per_atom": 0, "magnetic_order": "none"}, "notes_on_the_results": {"notes": ["By Löwdin's projections, Sn1's valence shell holds 1.81 s and 1.05 p electrons, of which the p orbital along the axis of Vzz holds 0.46 electrons, and the two across it 0.29 each on average; Sn4's valence shell holds 1.79 s and 1.08 p electrons, of which the p orbital along the axis of Vzz holds 0.51 electrons, and the two across it 0.29 each on average; Sn5's valence shell holds 1.76 s and 1.12 p electrons, of which the p orbital along the axis of Vzz holds 0.55 electrons, and the two across it 0.29 each on average. These counts move charge from anions to cations, so they compare only between sites with like neighbours, and to about 0.03 electron. In our tests such counts followed large changes of a gradient, but not always those of about 10%. In a few test crystals an s electron was worth about +3.6 mm/s of shift, and a p electron −0.4.", "The remaining notes are on the crystal's structure and ground state.", "The crystal's relaxation moved far from the starting structure."]}, "run_times": {"this_property": ["r²SCAN+rVV10 single point with electric field gradients (76 atoms, 45 k-points): 54 s on 16 vCPUs (AMD EPYC).", "r²SCAN+rVV10 single point (76 atoms, 45 k-points): 94 s on 16 vCPUs (AMD EPYC).", "Together these used 39 vCPU-minutes."]}}